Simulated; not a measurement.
{"formula": "Rb3Nd2TbS6", "space_group": "C2/m", "property": "relaxed structure and formation energy", "method": {"name": "r²SCAN+rVV10", "program": "our DFT code"}, "notes": ["A learned potential took the relaxation's first steps, and DFT finished it. No distortion of lower symmetry was looked for, except any that an order of spins or orbitals brings, so the crystal may be unstable against one.", "The hull is built from a list of measured and predicted phases of these elements, in the same method. Most of those were relaxed by a learned potential and then loosely by DFT, which in a few left the potential's cell as it was.", "A label such as Rb1 counts that element's sites, in the structure's order.", "The formation energy is relative to bcc Rb, double hcp Nd, hcp Tb (taken without spin, though weak 5d moments would lower that metal by about 20 meV per atom in r²SCAN with 4f frozen) and orthorhombic S₈.", "Our list of phases has no other structure of this formula, so none was compared.", "Nd and Tb are calculated as trivalent, with their 4f electrons held in the core, so those moments and levels are left out. Their PAW files are pslibrary's, regenerated with an added f projector that was set by agreement with VASP.", "Holding 4f in the core leaves false steps in formation energy from one lanthanide to the next. The energy above the hull mostly cancels these steps. A frozen 4f shell overstates the lanthanides' contraction. In our r²SCAN tests against measured cells, insulators' volumes were typically 2% too large with Pr or Nd and 1 to 2% too small with Dy to Tm, against 0.5% too large with Y, La or Lu.", "The gap in r²SCAN+rVV10 is usually too narrow, but the 4f levels that are left out, above all Pr's and Tb's, can really lie inside a wide gap, and make the real one narrower still."], "structure": {"cell": {"a": 7.186, "b": 12.446, "c": 7.992, "beta": 107.45}, "sites": [["Rb", "2a", 0, 0, 0], ["Rb", "4g", 0, 0.3321, 0], ["Nd", "4h", 0, 0.1666, 0.5], ["Tb", "2d", 0, 0.5, 0.5], ["S", "4i", 0.2405, 0, 0.6983], ["S", "8j", 0.229, 0.3371, 0.6982]], "relaxed_in": "r²SCAN+rVV10", "before_relaxation": {"source": "a calculated one from the Alexandria database", "space_group": "C2/m", "cell": {"a": 7.245, "b": 12.551, "c": 8.083, "beta": 107.37}, "sites": [["Rb", "2a", 0, 0, 0], ["Rb", "4g", 0, 0.3325, 0], ["Nd", "4h", 0, 0.1666, 0.5], ["Tb", "2d", 0, 0.5, 0.5], ["S", "4i", 0.2392, 0, 0.6958], ["S", "8j", 0.2283, 0.3369, 0.6956]]}}, "values": {"formation_energy_eV_per_atom": -2.146, "energy_above_hull_meV_per_atom": 3, "band_gap_eV": 2.54, "gap_is_direct": false, "least_direct_gap_eV": 2.84, "density_g_per_cm3": 4.36, "volume_Å3_per_atom": 28.41, "magnetic_order_without_4f_moments": "none", "dimensions_of_bonding": 3, "is_polar": false, "nearest_neighbours_Å": {"Tb–S": 2.79, "Nd–S": 2.86, "Rb–S": 3.3}, "neighbours": {"Rb1": "6 S (4 at 3.30 and 2 at 3.36 Å) [RbS₆ octahedron, angles 76 to 104°]", "Rb2": "6 S (2 at 3.30, 2 at 3.31 and 2 at 3.35 Å) [RbS₆ octahedron, angles 76 to 103°]", "Nd": "6 S at 2.86 Å [NdS₆ octahedron, angles 84 to 95°]", "Tb": "6 S at 2.79 Å [TbS₆ octahedron, angles 87 to 93°]", "S1": "1 Tb at 2.79 Å, 2 Nd at 2.86 Å and 3 Rb (2 at 3.31 and 1 at 3.36 Å)", "S2": "1 Tb at 2.79 Å, 2 Nd at 2.86 Å and 3 Rb (2 at 3.30 and 1 at 3.35 Å)"}, "lowest_mixture_of_other_formulas": [{"formula": "RbNdS2", "space_group": "R-3m", "share_of_atoms": 0.667, "formation_energy_eV_per_atom": -2.133, "structure_is_from": "the Materials Project"}, {"formula": "RbTbS2", "space_group": "R-3m", "share_of_atoms": 0.333, "formation_energy_eV_per_atom": -2.179, "structure_is_from": "the Materials Project"}], "energy_above_that_mixture_meV_per_atom": 3}, "notes_on_the_results": {"notes": ["Through its 6 S, Nd shares edges with 3 Nd and 3 Tb. Through its 6 S, Tb shares edges with 6 Nd. That count leaves out Rb.", "No moments survive from a start with parallel spins.", "The band gap is indirect, from Γ to the zone-boundary point k = (0, 1, 0). The least direct gap lies at a point near k = (0.5, 0.36, −0.47). Here k is in the reciprocal axes of the conventional cell."], "on_the_method": {"known_error": "On compounds with a large volume per atom in our tests, it missed measured formation enthalpies by 0.06 eV per atom and volumes by 1.7% on average. Its competing phases and elements may have used any of our builds. Put on one zero, their energies agreed within 0.13 meV per atom in nine of ten, but about one magnetic run in fifty ended in another state."}}, "run_times": {"relaxation_and_ground_state": ["The learned potential PET-OMat, first guess at the structure, which DFT may not use (12 atoms): 8 s on 4 vCPUs (AMD EPYC).", "Our DFT code, r²SCAN+rVV10 single point (12 atoms, 30 k-points, spin-polarised): 76 s on 4 vCPUs (Intel Xeon).", "Our DFT code, r²SCAN+rVV10 single point (12 atoms, 108 k-points): 9 s on 16 vCPUs (Intel Xeon).", "Our DFT code, r²SCAN+rVV10 relaxation (12 atoms, 30 k-points, 4 steps): 10 s on 16 vCPUs (Intel Xeon).", "Our DFT code, r²SCAN+rVV10 single point with band energies, 3 runs (12 atoms, 30 k-points): from 8 s (bands at 69 k-points) to 13 s (bands at 47 k-points) on 16 vCPUs (Intel Xeon), summing to 30 s.", "Together these used 19 vCPU-minutes."]}}